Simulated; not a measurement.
{"material": "amorphous SiO₂/largely crystalline HfO₂ with an oxide layer of 75% Pa and 25% Nb", "family": "dipole layers between amorphous silica and largely crystalline hafnia", "design": {"dopant": "Nb", "codopant": "Pa", "share": 75}, "added_cations_1e14_per_cm2": {"Nb": 1.81, "Pa": 5.44}, "method": "Learned potentials made this structure. NEP89 quenched the two films, and PET-MAD relaxed them, and then, with every mass set to 25 u, melted the middle of the stack at 5000 K, held it at 3200 K for 4.5 ps, cooled it to 1400 K in 9 ps and then to 100 K, and relaxed it. r²SCAN at 500 eV (PAW, Γ point, dipole correction) then relaxed it for up to 12 steps, towards 0.12 eV/Å. Atoms tagged 0 stayed where the potentials put them, and those tagged 2 moved as one body. The undoped stacks' and crystalline oxides' values were calculated beforehand in the DFT code, with the same PAW files. A threshold shift is the vacuum step of a blank, which is the same stack with a layer of HfO₂, less this stack's.", "check_against_measurements": "This method missed its check: for six elements, differences between mean shifts were 0.32 V off, where 0.25 was allowed and predicting no change gives 0.44. That supports a large change's direction, and not its size. The other quantities are unchecked. No measured shift was compared for Nb. No measured shift was compared for Pa.", "limits": "There is no silicon channel, gate metal or fixed charge, and the layer was put at the interface by hand. The potentials have no explicit long-range electrostatics. PET-MAD's energies favour large dipoles more than r²SCAN's do, so it probably exaggerates differences between layers. The slab's free faces can set its gap. The melt's height is fixed by an assumed volume for each oxide, which the added thickness mostly repeats.", "note": "This is one small glass. Its step scatters from glass to glass by 0.6 to 1.2 V, depending on the layer, so only the mean of many is a prediction. A state's shares are as the DFT code divides it among the atoms, and another division would give other shares.", "zero_of_the_shifts": "The blank only adds HfO₂ to HfO₂, which should shift nothing, yet its vacuum step lies 0.26 ± 0.05 V from that of the stack with no layer, for an unknown cause. So the zero of these shifts is unsure by about that much, and those from the blank were mostly more negative than the measured ones. This layer's mean shift is negative from the blank and positive from the stack with no layer, so the calculation doesn't show which way it moves a threshold.", "threshold_shift_of_all_cells_V": {"mean": -0.155, "standard_error": 0.06, "cells": 128, "mean_from_the_stack_with_no_layer": 0.11}, "r2SCAN": {"vacuum_step_hafnia_less_silica_eV": -1.522, "slab_gap_eV": 2.672, "highest_filled_state_shares": {"O": 0.95, "Si": 0.0, "Hf": 0.05, "Pa": 0.0, "Nb": 0.0}, "lowest_empty_state_shares": {"O": 0.1, "Si": 0.0, "Hf": 0.0, "Pa": 0.88, "Nb": 0.01}, "threshold_shift_V": -0.255, "largest_force_left_eV_per_angstrom": 0.087, "dopants": {"Nb": {"effective_coordination_number": 4.63, "oxygen_bond_angstrom": 1.912, "share_of_its_oxygens_on_Si": 0.5, "share_of_its_oxygens_on_Hf": 0.1}, "Pa": {"effective_coordination_number": 5.59, "oxygen_bond_angstrom": 2.171, "share_of_its_oxygens_on_Si": 0.48, "share_of_its_oxygens_on_Hf": 0.34}}, "Si_O_Si_bridges": 37, "oxygens_on_one_Si": 22, "O_O_bonds": 0}, "structure_from_the_learned_potentials": {"cell_angstrom": [10.5, 10.5, 30.0], "elements": "O O Si O Si Si Si O O O O Si O O O O O O O Si O Si O Si O Si Si O O Si O Si O O O O O Si O O Si O Si Si O O Si O O O O Si Si O O O Si O Si O O O O O O O O Si O Si Si O O O O O Hf O O Hf Hf Hf O O Hf O O O O O Hf O O Hf Hf Hf Hf O O O O O Hf O Hf O O O Hf O O O O O O O Hf Hf Hf Hf Hf O Hf Hf O O O O O O Hf O O Hf O O O Hf O O Hf O O O O Pa Pa O Pa Pa O O Nb O O O Nb O O O O O O O O O O Pa O Pa O O", "tags": "1010111001001001011010101001001001000011101110100000010011100111011000101121211111112112222112121211112112212112222211111121211111112111122111111111111111111111111111111111", "positions_angstrom": [[3.398, 1.317, 9.856], [4.858, 1.587, 7.51], [4.991, 6.893, 9.397], [4.294, 5.002, 6.589], [1.158, 5.653, 13.194], [0.509, 4.767, 15.934], [7.819, 0.75, 16.843], [9.667, 4.363, 5.993], [8.791, 8.791, 8.136], [10.463, 4.641, 12.657], [9.619, 6.216, 7.656], [8.195, 3.984, 6.614], [4.416, 5.82, 10.477], [8.882, 0.385, 5.042], [7.023, 5.058, 6.258], [8.493, 4.059, 10.888], [2.601, 3.229, 5.777], [6.921, 3.963, 18.1], [7.402, 1.819, 9.996], [2.325, 1.642, 5.878], [1.016, 6.954, 12.244], [7.65, 1.052, 5.888], [3.358, 7.97, 13.98], [9.894, 7.629, 8.393], [8.982, 1.843, 16.436], [5.708, 5.776, 6.846], [1.197, 8.036, 6.117], [6.422, 5.242, 12.076], [0.794, 8.129, 7.714], [0.125, 5.529, 6.563], [1.38, 5.13, 17.208], [8.999, 10.402, 8.142], [2.305, 1.253, 7.481], [10.054, 9.14, 12.075], [0.942, 1.291, 5.135], [7.701, 0.554, 7.44], [5.988, 5.991, 8.433], [3.509, 1.893, 8.388], [7.382, 9.858, 11.108], [5.648, 8.137, 10.208], [5.299, 4.583, 11.065], [0.524, 9.231, 5.264], [5.93, 9.213, 11.401], [4.831, 8.601, 14.142], [0.741, 5.842, 14.754], [8.339, 3.732, 8.211], [10.199, 7.615, 11.544], [3.242, 3.494, 8.397], [4.696, 9.592, 6.954], [5.389, 7.23, 6.184], [7.774, 2.646, 5.835], [4.857, 0.524, 6.253], [4.173, 8.086, 6.862], [6.084, 3.887, 9.84], [3.883, 7.493, 8.355], [3.593, 0.827, 5.269], [7.625, 3.395, 9.677], [0.746, 3.187, 15.391], [9.758, 9.529, 13.634], [1.544, 5.079, 7.223], [6.196, 0.616, 5.354], [0.246, 8.562, 14.517], [4.452, 10.105, 14.721], [10.224, 7.499, 9.954], [0.556, 6.672, 5.496], [9.365, 0.293, 9.646], [8.877, 6.775, 11.984], [10.387, 0.167, 5.622], [2.803, 8.039, 6.001], [2.924, 4.26, 6.992], [8.252, 0.674, 10.752], [10.269, 0.291, 7.232], [5.089, 2.757, 21.546], [8.453, 0.844, 22.17], [6.14, 4.416, 23.134], [3.746, 2.183, 14.129], [1.865, 6.163, 24.111], [5.05, 6.159, 21.771], [4.72, 4.419, 19.484], [1.076, 6.174, 20.573], [3.372, 7.82, 18.194], [0.629, 1.83, 17.029], [0.114, 0.956, 21.069], [8.461, 7.896, 22.102], [9.55, 0.914, 23.889], [7.436, 9.711, 20.511], [0.727, 4.27, 20.736], [6.139, 0.916, 23.142], [8.336, 2.664, 24.236], [3.195, 7.914, 24.073], [7.028, 6.168, 22.516], [4.563, 9.673, 17.691], [1.811, 8.96, 19.057], [1.866, 9.66, 24.115], [4.179, 7.899, 22.261], [7.029, 2.665, 22.517], [5.781, 2.655, 19.309], [8.334, 6.158, 24.232], [7.478, 2.49, 20.506], [0.636, 7.935, 21.363], [2.569, 0.841, 20.522], [10.199, 1.928, 18.868], [9.552, 4.414, 23.876], [7.056, 6.035, 16.799], [3.199, 4.464, 17.882], [3.191, 0.912, 24.062], [0.114, 2.656, 23.173], [8.253, 9.674, 16.762], [7.029, 9.666, 22.52], [8.441, 4.443, 22.244], [2.61, 6.122, 22.154], [8.334, 9.66, 24.242], [0.113, 6.162, 23.176], [0.113, 9.66, 23.184], [6.138, 7.916, 23.143], [0.826, 4.409, 24.949], [4.168, 4.435, 22.314], [4.015, 0.971, 21.978], [5.649, 9.571, 19.463], [1.258, 2.443, 20.276], [6.216, 5.836, 18.649], [9.453, 4.602, 16.407], [9.551, 7.914, 23.885], [8.466, 7.836, 20.047], [3.193, 4.416, 24.061], [9.728, 9.543, 19.501], [2.467, 6.203, 19.175], [2.661, 9.544, 22.245], [10.382, 0.478, 14.102], [7.298, 6.167, 20.425], [4.502, 0.839, 16.476], [5.106, 9.651, 21.674], [0.825, 0.914, 24.958], [8.774, 0.948, 20.071], [5.772, 8.446, 12.83], [4.357, 8.102, 19.958], [9.502, 7.246, 16.498], [1.864, 2.661, 24.109], [0.824, 7.908, 24.956], [6.921, 7.948, 18.671], [1.153, 9.744, 20.806], [2.012, 2.821, 18.396], [3.432, 4.326, 15.877], [2.654, 2.789, 22.172], [2.15, 8.193, 16.597], [0.125, 8.499, 17.647], [7.558, 4.053, 15.888], [5.048, 0.892, 19.92], [7.692, 7.792, 15.601], [10.314, 2.459, 13.188], [8.409, 3.461, 13.793], [5.82, 4.148, 14.678], [3.995, 3.991, 14.183], [1.504, 2.338, 12.032], [7.341, 0.933, 18.431], [2.635, 5.001, 13.212], [8.232, 5.116, 12.57], [10.031, 6.863, 19.222], [5.626, 7.902, 15.356], [6.495, 1.17, 15.991], [4.487, 6.239, 17.632], [2.494, 0.926, 16.176], [8.246, 9.208, 14.034], [4.588, 2.512, 17.598], [4.493, 3.52, 11.981], [2.296, 10.352, 12.848], [8.975, 1.311, 12.03], [3.446, 1.395, 11.962], [7.964, 5.911, 14.332], [2.107, 9.558, 14.782], [4.941, 10.475, 11.569], [0.378, 10.375, 16.853]]}, "structure_after_r2SCAN": {"cell_angstrom": [10.5, 10.5, 30.0], "elements": "O O Si O Si Si Si O O O O Si O O O O O O O Si O Si O Si O Si Si O O Si O Si O O O O O Si O O Si O Si Si O O Si O O O O Si Si O O O Si O Si O O O O O O O O Si O Si Si O O O O O Hf O O Hf Hf Hf O O Hf O O O O O Hf O O Hf Hf Hf Hf O O O O O Hf O Hf O O O Hf O O O O O O O Hf Hf Hf Hf Hf O Hf Hf O O O O O O Hf O O Hf O O O Hf O O Hf O O O O Pa Pa O Pa Pa O O Nb O O O Nb O O O O O O O O O O Pa O Pa O O", "tags": "1010111001001001011010101001001001000011101110100000010011100111011000101121211111112112222112121211112112212112222211111121211111112111122111111111111111111111111111111111", "positions_angstrom": [[3.404, 1.354, 9.874], [4.858, 1.587, 7.51], [4.987, 6.873, 9.392], [4.294, 5.002, 6.589], [1.189, 5.522, 13.194], [0.554, 4.645, 15.936], [7.88, 0.631, 16.836], [9.667, 4.363, 5.993], [8.791, 8.791, 8.136], [10.49, 4.498, 12.685], [9.619, 6.216, 7.656], [8.195, 3.984, 6.614], [4.433, 5.797, 10.486], [8.882, 0.385, 5.042], [7.023, 5.058, 6.258], [8.515, 4.018, 10.893], [2.601, 3.229, 5.777], [6.966, 3.808, 18.091], [7.425, 1.799, 10.014], [2.325, 1.642, 5.878], [1.051, 6.806, 12.217], [7.65, 1.052, 5.888], [3.377, 7.9, 14.011], [9.894, 7.629, 8.393], [9.042, 1.727, 16.428], [5.708, 5.776, 6.846], [1.197, 8.036, 6.117], [6.449, 5.185, 12.096], [0.794, 8.129, 7.714], [0.125, 5.529, 6.563], [1.447, 4.977, 17.2], [8.999, 10.402, 8.142], [2.305, 1.253, 7.481], [10.126, 9.029, 12.083], [0.942, 1.291, 5.135], [7.701, 0.554, 7.44], [5.988, 5.991, 8.433], [3.509, 1.893, 8.388], [7.4, 9.825, 11.113], [5.674, 8.103, 10.192], [5.321, 4.558, 11.066], [0.524, 9.231, 5.264], [5.944, 9.173, 11.379], [4.869, 8.491, 14.15], [0.77, 5.723, 14.755], [8.339, 3.732, 8.211], [10.246, 7.51, 11.538], [3.242, 3.494, 8.397], [4.696, 9.592, 6.954], [5.389, 7.23, 6.184], [7.774, 2.646, 5.835], [4.857, 0.524, 6.253], [4.173, 8.086, 6.862], [6.105, 3.872, 9.834], [3.883, 7.493, 8.355], [3.593, 0.827, 5.269], [7.643, 3.373, 9.672], [0.794, 3.065, 15.385], [9.815, 9.385, 13.648], [1.544, 5.079, 7.223], [6.196, 0.616, 5.354], [0.315, 8.443, 14.541], [4.5, 9.969, 14.799], [10.238, 7.448, 9.948], [0.556, 6.672, 5.496], [9.384, 0.281, 9.648], [8.927, 6.681, 12.013], [10.387, 0.167, 5.622], [2.803, 8.039, 6.001], [2.924, 4.26, 6.992], [8.27, 0.639, 10.76], [10.269, 0.291, 7.232], [5.15, 2.592, 21.546], [8.511, 0.672, 22.164], [6.2, 4.251, 23.129], [3.89, 2.087, 14.112], [1.925, 5.998, 24.106], [5.117, 5.997, 21.774], [4.783, 4.29, 19.518], [1.145, 6.022, 20.545], [3.452, 7.67, 18.182], [0.686, 1.704, 17.039], [0.171, 0.798, 21.085], [8.511, 7.732, 22.105], [9.61, 0.749, 23.884], [7.516, 9.538, 20.51], [0.825, 4.118, 20.734], [6.198, 0.751, 23.136], [8.396, 2.499, 24.23], [3.255, 7.749, 24.067], [7.088, 6.004, 22.511], [4.644, 9.543, 17.693], [1.861, 8.717, 19.1], [1.925, 9.495, 24.11], [4.246, 7.731, 22.267], [7.088, 2.5, 22.511], [5.838, 2.529, 19.332], [8.394, 5.993, 24.226], [7.55, 2.336, 20.503], [0.63, 7.763, 21.374], [2.633, 0.657, 20.502], [10.268, 1.75, 18.872], [9.612, 4.249, 23.871], [7.12, 5.86, 16.786], [3.255, 4.311, 17.898], [3.251, 0.747, 24.057], [0.174, 2.491, 23.168], [8.298, 9.559, 16.697], [7.088, 9.501, 22.514], [8.504, 4.282, 22.239], [2.667, 5.979, 22.14], [8.394, 9.495, 24.237], [0.173, 5.997, 23.17], [0.172, 9.495, 23.179], [6.198, 7.751, 23.138], [0.885, 4.244, 24.944], [4.229, 4.277, 22.308], [4.08, 0.801, 21.969], [5.732, 9.415, 19.452], [1.335, 2.272, 20.286], [6.284, 5.701, 18.636], [9.498, 4.486, 16.399], [9.61, 7.749, 23.88], [8.547, 7.67, 20.056], [3.253, 4.251, 24.056], [9.798, 9.39, 19.458], [2.546, 6.043, 19.159], [2.712, 9.367, 22.236], [10.46, 0.334, 14.087], [7.368, 6.021, 20.421], [4.565, 0.731, 16.506], [5.168, 9.482, 21.666], [0.885, 0.749, 24.953], [8.835, 0.789, 20.074], [5.779, 8.42, 12.812], [4.459, 7.928, 19.928], [9.523, 7.14, 16.54], [1.924, 2.496, 24.104], [0.884, 7.744, 24.951], [7.023, 7.795, 18.644], [1.195, 9.569, 20.824], [2.067, 2.672, 18.404], [3.491, 4.168, 15.887], [2.712, 2.613, 22.161], [2.194, 8.11, 16.618], [0.201, 8.379, 17.653], [7.604, 3.904, 15.911], [5.144, 0.735, 19.916], [7.758, 7.643, 15.608], [10.314, 2.336, 13.252], [8.452, 3.34, 13.782], [5.882, 4.103, 14.685], [4.068, 3.903, 14.189], [1.529, 2.228, 12.153], [7.424, 0.762, 18.43], [2.672, 4.891, 13.23], [8.268, 5.023, 12.582], [10.104, 6.73, 19.197], [5.705, 7.735, 15.304], [6.559, 1.136, 16.013], [4.559, 6.092, 17.618], [2.577, 0.837, 16.166], [8.303, 9.038, 14.02], [4.626, 2.384, 17.644], [4.515, 3.468, 11.959], [2.417, 10.308, 12.925], [9.009, 1.225, 12.051], [3.475, 1.34, 11.96], [8.028, 5.765, 14.374], [2.144, 9.483, 14.817], [4.929, 10.42, 11.494], [0.474, 10.251, 16.828]]}, "run_times": ["melt and quench of 2 cells with the learned potential PET-MAD, 64 runs (172 atoms): 2,257 to 5,533 s each on 4 vCPUs (AMD EPYC, Intel Xeon).", "r²SCAN relaxation, 128 runs (172 atoms): 308 to 2,374 s each on 16 vCPUs (AMD EPYC, Intel Xeon).", "HSE06 single point, 4 runs (172 atoms): 555 to 691 s each on 16 vCPUs (AMD EPYC)."]}